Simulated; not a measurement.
{"reaction": "[AlMe2Cl]2 → 2 AlMe2Cl", "what": "Splitting the dimer of chlorodimethylaluminium (DMAC), in the gas", "ligands": {"Me": "methyl"}, "about": "Each species is calculated as one uncharged molecule in vacuum, in its lowest form found, whatever its form in a real solid, liquid or vapour. Molecules are chosen to fill series, and some have never been made.", "series": ["Splitting the dimer of MMe2Cl, in the gas", "Splitting the dimer of AlMe2Z, in the gas"], "method": {"program": "The DFT code, in Gaussian basis sets, with all electrons and scalar relativity (X2C).", "structures": "Shapes, conformers and spins were searched with the learned potential OrbMol-v2. The lowest few of each spin were then relaxed in PBE0-D3(BJ), which also gave the harmonic vibrations. That used x2c-TZVPPall on C and H, and the energies' basis on other atoms.", "energies": "Single points on those structures, each with a search for lower electronic states, in x2c-TZVPPall (quadruple zeta from K on) with added diffuse functions, and with no counterpoise correction. Open shells are unrestricted, and so is a singlet where that lowers it. Each species has the spin that is lowest in ωB97M-V, which is the main method. ωB97M(2) is a double hybrid.", "CCSD(T)": "On restricted Hartree–Fock orbitals, in x2c-TZVPPall, plus MP2's change on going to x2c-QZVPPall with added diffuse functions. Hf to Hg instead have cc-pwCVTZ-PP and cc-pwCVQZ-PP, with core potentials. The valence is correlated, with any shells just under it, and the rest is frozen. It isn't extrapolated to a complete basis.", "thermal_terms": "An ideal gas at 1 bar, of rigid rotors with PBE0-D3(BJ)'s unscaled harmonic vibrations. The entropy of modes under about 100 cm⁻¹ is damped by Grimme's formula. Only one conformer counts, so entropies and free energies of floppy molecules are rough. All the methods share these terms, and the spin–orbit shift.", "charges_and_bond_orders": "Intrinsic charges and spin populations come from the DFT code's own form of intrinsic atomic orbitals, and bond orders are Wiberg–Mayer indices in similar orbitals.", "spin_orbit_coupling": "Only degenerate radicals' first-order lowering is counted, from their PBE0 orbitals, or for a free atom from the DFT code's built-in PBE atom."}, "check_against_measurements": "On 20 measured enthalpies of splitting dimers (halides of Li, Na, K, Al, Ga, In, Sn and Fe, and Al2Me6), ωB97M-V is off by a mean of 5 kJ/mol (3.1%), and passes the marks that were set beforehand. Its changes between like molecules are 14% off, and 28 of the 28 clear ones have the right sign. The other methods' mean errors are PBE0-D3(BJ) 3.7%, r²SCAN-D4 3.7%, ωB97M(2) 2.9%, CCSD(T) 1.5% on 12. CCSD(T)'s leaves out 2 cases with a free Cu atom or opposed spins, withheld by a rule made after this check showed that such values can be far off.", "check_of_the_search": "Of 139 random reactions that were searched again, with 2.5 times the effort and other random starts, 0 of 263 species and 2 of 32 saddles came out over 4 kJ/mol lower. The largest fall in a barrier was 41 kJ/mol (13%). The reaction enthalpies moved by a mean of 0.1 kJ/mol (0.04%). That leaves out 1 whose repeat hadn't ended.", "products_less_reactants": {"enthalpy_at_298_K_kJ_per_mol": {"ωB97M-V": 129.0, "PBE0-D3(BJ)": 132.5, "r²SCAN-D4": 130.6, "ωB97M(2)": 126.2, "CCSD(T)": 127.2}, "agreement": "The 5 values agree on its sign. They span 6 kJ/mol, or 5% of ωB97M-V's.", "its_parts_kJ_per_mol": {"ωB97M-V electronic energy": 134.4, "spin–orbit shift": 0.0, "PBE0-D3(BJ) zero-point energy": -5.9, "heating to 298 K": 0.5}, "PBE0-D3(BJ)_entropy_at_298_K_J_per_mol_K": 191, "ωB97M-V_Gibbs_energy_at_1_bar_kJ_per_mol": {"298 K": 72, "500 K": 34, "700 K": -3}, "D3(BJ)_dispersion's_part_of_PBE0's_value_kJ_per_mol": 19.3}, "ceilings_on_the_rate": {"method": "A rough ceiling, as no path was searched: the equilibrium constant, times the rate at which the two products would rejoin if every collision of hard spheres 5 Å across did so, and at most kT/h. A barrier to rejoining, a change of spin or the need to line up makes the real rate lower, perhaps by powers of ten. It's the forward rate alone, in the high-pressure limit, so a small molecule at a reactor's pressure can be far slower, and a surface far faster. The rates aren't checked against measurements, and an error of 10 kJ/mol changes one 8-fold at 300 °C. The methods share their entropies, whose error can be tenfold too, and isn't in the spread.", "200 °C": {"log10_of_the_rate_per_s": {"ωB97M-V": 5.2, "PBE0-D3(BJ)": 4.8, "r²SCAN-D4": 5.0, "ωB97M(2)": 5.5, "CCSD(T)": 5.3}, "spread_across_methods_in_powers_of_ten": 0.7, "in_ωB97M-V": {"set_by": "the products' parting", "ΔH_kJ_per_mol": 126, "log10_of_the_prefactor_of_exp(−ΔH/RT)_per_s": 19.1}}, "300 °C": {"log10_of_the_rate_per_s": {"ωB97M-V": 7.5, "PBE0-D3(BJ)": 7.2, "r²SCAN-D4": 7.4, "ωB97M(2)": 7.8, "CCSD(T)": 7.7}, "spread_across_methods_in_powers_of_ten": 0.6, "in_ωB97M-V": {"set_by": "the products' parting", "ΔH_kJ_per_mol": 125, "log10_of_the_prefactor_of_exp(−ΔH/RT)_per_s": 18.9}}, "400 °C": {"log10_of_the_rate_per_s": {"ωB97M-V": 9.2, "PBE0-D3(BJ)": 8.9, "r²SCAN-D4": 9.1, "ωB97M(2)": 9.4, "CCSD(T)": 9.3}, "spread_across_methods_in_powers_of_ten": 0.5, "in_ωB97M-V": {"set_by": "the products' parting", "ΔH_kJ_per_mol": 123, "log10_of_the_prefactor_of_exp(−ΔH/RT)_per_s": 18.7}}}, "species": [{"species": "[AlMe2Cl]2", "name": "chlorodimethylaluminium dimer", "formula": "C4H12Al2Cl2", "spin": "singlet", "starts_relaxed": {"by the learned potential": 48, "by DFT, until clearly higher": 1}, "in_PBE0-D3(BJ)": {"bonds_to_the_centre": [{"ligand": "Me", "count": 4, "distances_Å": {"Al–C": 1.941}, "bond_order": 0.83, "relaxed_force_constant_N_per_m": 239, "ligand's_intrinsic_charge_e": -0.38}, {"ligand": "Cl", "count": 2, "binds": "bridging", "distances_Å": {"Al–Cl": [2.314, 2.316]}, "sum_of_those_bonds'_orders": 1.07, "ligand's_intrinsic_charge_e": -0.28}], "angles_degrees": {"C–Al–C": [128], "C–Al–Cl": [108], "Cl–Al–Cl": [91]}, "distance_between_the_centres_Å": 3.25, "bond_order_between_the_centres": 0.04, "centre's_charge_e": {"intrinsic": 1.04, "Bader": 2.34}, "dipole_moment_D": 0.01, "highest_filled_level_eV": -7.66, "orbital_gap_eV": 7.23, "zero_point_energy_kJ_per_mol": 385.8, "entropy_at_298_K_J_per_mol_K": 509, "strongest_harmonic_infrared_bands_[cm⁻¹,km/mol]": [[320, 148], [579, 76], [722, 439], [732, 159], [1224, 117]], "atoms_Å": "Al 0.000 0.000 0.000; C 1.503 -0.755 0.970; H 1.176 -1.540 1.657; H 2.240 -1.193 0.294; H 2.012 0.008 1.566; C -1.573 0.880 0.722; H -2.121 0.220 1.400; H -2.261 1.188 -0.068; H -1.300 1.774 1.290; Cl 0.841 1.333 -1.694; Al 0.057 -0.200 -3.243; C 1.593 -1.063 -4.059; H 2.114 -0.383 -4.738; H 2.313 -1.398 -3.309; H 1.292 -1.938 -4.643; C -1.488 0.579 -4.123; H -1.192 1.372 -4.814; H -2.187 1.011 -3.403; H -2.033 -0.172 -4.703; Cl -0.712 -1.570 -1.544"}}, {"species": "AlMe2Cl", "name": "chlorodimethylaluminium (DMAC)", "formula": "C2H6AlCl", "spin": "singlet", "starts_relaxed": {"by the learned potential": 16, "by DFT, until clearly higher": 1}, "in_PBE0-D3(BJ)": {"bonds_to_the_centre": [{"ligand": "Me", "count": 2, "distances_Å": {"Al–C": 1.941}, "bond_order": 0.83, "relaxed_force_constant_N_per_m": 238, "ligand's_intrinsic_charge_e": -0.37}, {"ligand": "Cl", "count": 1, "distances_Å": {"Al–Cl": 2.114}, "bond_order": 0.94, "relaxed_force_constant_N_per_m": 235, "ligand's_intrinsic_charge_e": -0.39}], "angles_degrees": {"C–Al–C": [128], "C–Al–Cl": [116]}, "centre's_charge_e": {"intrinsic": 1.14, "Bader": 2.31}, "dipole_moment_D": 2.12, "highest_filled_level_eV": -7.92, "orbital_gap_eV": 7.22, "zero_point_energy_kJ_per_mol": 189.9, "entropy_at_298_K_J_per_mol_K": 350, "strongest_harmonic_infrared_bands_[cm⁻¹,km/mol]": [[454, 36], [693, 64], [722, 99], [748, 165], [1220, 48]], "atoms_Å": "Al 0.000 0.000 0.000; C -1.931 0.052 -0.186; H -2.400 -0.671 0.487; H -2.225 -0.234 -1.200; H -2.353 1.036 0.026; C 1.180 1.457 0.505; H 0.649 2.398 0.658; H 1.944 1.617 -0.261; H 1.714 1.215 1.428; Cl 0.928 -1.859 -0.391"}}], "notes_on_the_results": {"remarks": ["The dimer is bridged by 2 Cl."]}, "run_times": ["search over shapes, conformers and spins, with the learned potential OrbMol-v2, 2 runs (10 to 20 atoms): 18 to 176 s each on 4 vCPUs (AMD EPYC).", "PBE0-D3(BJ) relaxations and vibrations, in the DFT code (20 atoms): 149 s on 8 vCPUs (AMD EPYC).", "single points in four functionals, with PBE0's charges and bond orders, in the DFT code (20 atoms): 83 s on 8 vCPUs (AMD EPYC).", "PBE0-D3(BJ) relaxations and vibrations, in the DFT code (10 atoms): 24 s on 4 vCPUs (AMD EPYC).", "single points in four functionals, with PBE0's charges and bond orders, in the DFT code (10 atoms): 35 s on 4 vCPUs (AMD EPYC).", "CCSD(T) in a triple-zeta basis, and MP2 in a quadruple-zeta one, in the DFT code (20 atoms): 191 s on 32 vCPUs (AMD EPYC).", "CCSD(T) in a triple-zeta basis, and MP2 in a quadruple-zeta one, in the DFT code (10 atoms): 15 s on 8 vCPUs (AMD EPYC)."]}